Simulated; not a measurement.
{"formula": "K2LaPuS4", "space_group": "P2/m", "property": "Bader charges", "method": {"name": "r²SCAN+rVV10, with Bader's analysis of the density", "program": "our DFT code", "known_error": "In our tests on over 100 crystals, our DFT code's and VASP's mean charges of an element differed by 0.01 e in the median, and by about 0.3 e at most, in perchlorates, where our DFT code's match a calculation with all the electrons."}, "notes": ["A Bader charge is not an oxidation state: in a salt it's usually smaller, and in an alloy it also counts how the atoms share the space.", "Our own script averages the atoms' charges, and gives any maximum of the density on a bond between two like atoms of a non-metal or metalloid to those atoms.", "The values leave out spin–orbit coupling.", "The remaining notes are on the crystal's structure and ground state.", "A partly filled 5f shell has several states in r²SCAN, and a calculation can end in one that is up to 0.1 eV per atom above the lowest, with another gap and another ranking of the magnetic orders.", "r²SCAN puts the filled 5f levels of plutonium too high and the empty ones too low, so the real gap may be much wider than r²SCAN's.", "With spin–orbit coupling a gap in r²SCAN+rVV10 is usually too narrow, so it needn't be nearer the real one than the gap without.", "r²SCAN+rVV10 can choose the wrong magnetic order, or give one to a crystal that really has none."], "caution": "The crystal's structure or ground state is in some doubt; see the notes after the results.", "values": {"mean_charges_e": {"K": 0.81, "La": 1.91, "Pu": 1.84, "S": -1.34}, "mean_basin_volumes_Å3": {"K": 21.2, "La": 21.3, "Pu": 21.0, "S": 34.3}}, "structure": {"cell": {"a": 7.266, "b": 4.221, "c": 7.64, "beta": 108.6}, "sites": [["K", "1a", 0, 0, 0], ["K", "1e", 0.5, 0.5, 0], ["La", "1f", 0, 0.5, 0.5], ["Pu", "1g", 0.5, 0, 0.5], ["S", "2m", 0.2437, 0, 0.711], ["S", "2n", 0.2713, 0.5, 0.2927]], "relaxed_in": "r²SCAN+rVV10", "starting_structure": "a calculated one from the Alexandria database"}, "ground_state": {"method": "r²SCAN+rVV10", "program": "our DFT code", "energy_above_hull_meV_per_atom": 3, "magnetic_order": "ferromagnetic", "kind_of_order_is_decided_in_this_method": false}, "notes_on_the_results": {"notes": ["The remaining notes are on the crystal's structure and ground state.", "The ground state's moments on plutonium are the spins alone, without the orbital moments that spin–orbit coupling brings. The real moments on plutonium, and their order, may be quite different, or they may vanish.", "The magnetic order is undecided, since the lowest states are too close to rank with confidence.", "The gap depends on the order: in r²SCAN+rVV10 and on the same k-points, another state, with opposed spins and no net moment, has a gap that is 0.25 eV wider."]}, "run_times": {"this_property": ["Our DFT code, r²SCAN+rVV10 single point with Bader charges (8 atoms, 210 k-points, spin-polarised): 32 s on 16 vCPUs (Intel Xeon)."]}}